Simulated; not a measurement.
{"formula": "Ti5Ru6As", "space_group": "Immm", "property": "relaxed structure and formation energy", "method": {"name": "r²SCAN", "program": "dft", "known_error": "On alloys and other crystals with few anions or none in our tests, it missed measured formation enthalpies by 0.05 eV per atom and volumes by 1.5% on average. Its competing phases and elements may have used any of our builds. Put on one zero, their energies agreed within 0.13 meV per atom in nine of ten, but about one magnetic run in fifty ended in another state."}, "notes": ["A learned potential took the relaxation's first steps, and DFT finished it. No distortion of lower symmetry was looked for, except any that an order of spins or orbitals brings, so the crystal may be unstable against one.", "The hull is built from a list of measured and predicted phases of these elements, in the same method. Most of those were relaxed by a learned potential and then loosely by DFT, which in a few left the potential's cell as it was.", "In our tests the cohesive energies of 22 transition metals missed by 0.4 eV per atom on average, and a compound carries its elements' errors in proportion.", "The states at the Fermi level are averaged over about 0.1 eV.", "A label such as Ti1 counts that element's sites, in the structure's order.", "Our list of phases has no other structure of this formula, so none was compared."], "structure": {"cell": {"a": 4.311, "b": 6.099, "c": 12.963}, "sites": [["Ti", "2a", 0, 0, 0], ["Ti", "4i", 0, 0, 0.3341], ["Ti", "4j", 0.5, 0, 0.1676], ["Ru", "4h", 0, 0.2489, 0.5], ["Ru", "8l", 0, 0.251, 0.1658], ["As", "2d", 0.5, 0, 0.5]], "relaxed_in": "r²SCAN", "before_relaxation": {"source": "a guess, made by putting other elements into another crystal's structure, and relaxing or resizing it with learned potentials", "space_group": "Immm", "cell": {"a": 4.342, "b": 6.144, "c": 12.969}, "sites": [["Ti", "2a", 0, 0, 0], ["Ti", "4i", 0, 0, 0.3351], ["Ti", "4j", 0.5, 0, 0.1666], ["Ru", "4h", 0, 0.2502, 0.5], ["Ru", "8l", 0, 0.2508, 0.166], ["As", "2d", 0.5, 0, 0.5]]}}, "values": {"formation_energy_eV_per_atom": -0.749, "energy_above_hull_meV_per_atom": 17, "cohesive_energy_eV_per_atom": 6.09, "band_gap_eV": 0.0, "states_at_fermi_level_per_eV_per_atom": 0.24, "unenhanced_sommerfeld_coefficient_mJ_per_K2_per_mol_of_atoms": 0.56, "density_g_per_cm3": 8.97, "volume_Å3_per_atom": 14.2, "magnetic_order": "none", "dimensions_of_bonding": 3, "is_polar": false, "nearest_neighbours_Å": {"Ru–As": 2.63, "Ti–Ru": 2.63}, "neighbours": {"Ti1": "8 Ru at 2.64 Å, 2 As at 3.05 Å and 4 Ti at 3.06 Å", "Ti2": "8 Ru (2 at 2.63, 4 at 2.64 and 2 at 2.66 Å), 2 As at 3.05 Å and 4 Ti at 3.05 Å", "Ti3": "8 Ru (6 at 2.64 and 2 at 2.66 Å) and 6 Ti (4 at 3.05 and 2 at 3.06 Å)", "Ru1": "6 Ti (2 at 2.63, 2 at 2.64 and 2 at 2.66 Å), 2 As at 2.64 Å and 6 Ru (5 at 3.04 and 1 at 3.06 Å)", "Ru2": "1 As at 2.63 Å, 7 Ti (6 at 2.64 and 1 at 2.66 Å) and 6 Ru (3 at 3.04, 1 at 3.06 and 2 at 3.07 Å)", "As": "8 Ru (4 at 2.63 and 4 at 2.64 Å) and 6 Ti at 3.05 Å"}, "lowest_mixture_of_other_formulas": [{"formula": "TiRu", "space_group": "Pm-3m", "share_of_atoms": 0.694, "formation_energy_eV_per_atom": -0.839, "structure_is_from": "the Materials Project"}, {"formula": "Ti5Ru6As6", "space_group": "Cm", "share_of_atoms": 0.236, "formation_energy_eV_per_atom": -0.776, "structure_is_from": "our own calculations"}, {"formula": "Ru", "share_of_atoms": 0.069}], "energy_above_that_mixture_meV_per_atom": 17}, "notes_on_the_results": {"notes": ["The formation energy is relative to ω-Ti (lower in r²SCAN than its usual form), hcp Ru and black As (not its usual form).", "The relaxed crystal is itself among the listed phases, one built by analogy with a form of V₅Ru₆As.", "No lower state came from starting with parallel spins."]}, "run_times": {"relaxation_and_ground_state": ["The learned potential PET-MAD, first guess at the structure, which DFT may not use (12 atoms): 12 s on 4 vCPUs (AMD EPYC).", "r²SCAN single point, 4 runs (12 atoms): from 13 s (192 k-points, light settings) to 26 s (192 k-points, spin-polarised, light settings) on 4 vCPUs (AMD EPYC), summing to 80 s.", "r²SCAN single point (12 atoms, 540 k-points): 7 s on 16 vCPUs (AMD EPYC).", "r²SCAN relaxation (12 atoms, 240 k-points, 5 steps): 13 s on 16 vCPUs (AMD EPYC).", "r²SCAN single point with band energies (12 atoms, 243 k-points, bands at 220 k-points): 12 s on 16 vCPUs (AMD EPYC).", "Together these used 15 vCPU-minutes."]}}